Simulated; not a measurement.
{"formula": "AgScTe2O8", "space_group": "Cmmm", "property": "electric field gradients and quadrupole couplings", "method": {"name": "r²SCAN", "program": "dft", "known_error": "In our tests on 74 crystals, 83 quadrupole couplings of various elements lay typically 10% from the measured ones, and within 25% four times in five, though small ones can be far off."}, "notes": ["The gradients are for atoms at rest. Vzz is the tensor's principal value of largest size. A coupling is the size of eQVzz/h, for the isotope's tabulated quadrupole moment Q (Stone, IAEA, INDC(NDS)-0833, 2021). A site's number counts its element's sites in the structure's order.", "Spin–orbit coupling is left out, which can move the gradients at and beside Te. In our tests it moved some heavy elements' by next to nothing, and Bi's in Bi₂Se₃ by over half.", "The remaining notes are on the crystal's structure and ground state.", "The ground state's two gaps alone don't show whether spin–orbit coupling has inverted the bands.", "r²SCAN puts Cu's and Ag's filled d levels too high, so such a compound's gap is typically 0.8 to 1.5 eV too narrow, and can close."], "caution": "Some of these results are doubtful; see the notes after them.", "values": {"sites": {"Ag": {"Vzz_1e21_V_per_m2": -4.72, "asymmetry": 0.75}, "Sc": {"Vzz_1e21_V_per_m2": -5.41, "asymmetry": 0.8, "Vzz_axis": "along a", "isotope": "45Sc", "quadrupole_coupling_size_MHz": 28.8, "highest_NQR_line_MHz": 5.74}, "Te": {"Vzz_1e21_V_per_m2": -21.5, "asymmetry": 0.56}, "O1": {"Vzz_1e21_V_per_m2": 13.8, "asymmetry": 1.0, "isotope": "17O", "quadrupole_coupling_size_MHz": 8.53, "highest_NQR_line_MHz": 2.26}, "O2": {"Vzz_1e21_V_per_m2": -14.4, "asymmetry": 0.52, "isotope": "17O", "quadrupole_coupling_size_MHz": 8.89, "highest_NQR_line_MHz": 2.55}, "O3": {"Vzz_1e21_V_per_m2": 14.9, "asymmetry": 0.07, "isotope": "17O", "quadrupole_coupling_size_MHz": 9.19, "highest_NQR_line_MHz": 2.76}}}, "structure": {"cell": {"a": 6.76, "b": 7.192, "c": 6.22}, "sites": [["Ag", "2a", 0, 0, 0], ["Sc", "2d", 0, 0, 0.5], ["Te", "4l", 0, 0.5, 0.2509], ["O", "4i", 0, 0.3272, 0], ["O", "4j", 0, 0.3132, 0.5], ["O", "8o", 0.2244, 0, 0.2712]], "relaxed_in": "r²SCAN", "starting_structure": "a calculated one from the Alexandria database"}, "ground_state": {"method": "r²SCAN", "program": "dft", "energy_above_hull_meV_per_atom": 97, "magnetic_order": "none"}, "notes_on_the_results": {"notes": ["At Ag, Te, O1, O2 and O3, a coarser mesh of k-points may change the gradient by up to a quarter, or by 0.04 × 10²¹ V/m² where it is small.", "Where the asymmetry is near 1, Vzz's sign and axis say little."]}, "run_times": {"this_property": ["r²SCAN single point with electric field gradients (12 atoms, 1,210 k-points): 12 s on 16 vCPUs (AMD EPYC).", "r²SCAN single point with electric field gradients (12 atoms, 600 k-points): 25 s on 4 vCPUs (AMD EPYC).", "Together these used 4.9 vCPU-minutes."]}}